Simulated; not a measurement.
{"property": "binding of a point defect to a dislocation", "host": "InP", "host_structure": "zinc-blende", "dislocation": "perfect 60° dislocation", "burgers_vector": "1/2⟨110⟩, 4.18 Å long", "line": "⟨110⟩", "glide_plane": "{111}", "core": "P core", "form": "glide set, with a 5/7 ring and a single period (rings as seen along the line)", "defect": "Cu in place of In", "series": ["Substitutes for In, and its vacancy, at the perfect 60° dislocation (P core) in InP, by defect", "Cu in place of In at the dislocations of InP, by dislocation"], "definition": "The defect's energy in the perfect crystal less that at its best place found at the core, each over the same cell without it, so that a positive value means attraction. The defect is defined by the atoms added and removed, and may take any shape. The main value has the Fermi level 63% of the way up each method's own gap, which is about as near to the middle as the clean cores stay neutral in HSE06, and on each side the charge that HSE06 makes stable there, among those found. The cores' own bands keep their filling.", "cell": "A periodic cell of 576 atoms, 16.7 Å long along the line, has two straight dislocations of opposite sign. Each lies 20 Å from the nearest other, and the cell was strained to cancel its mean stress, except along the line. They were begun undissociated, and the cell is too small for widely split partials. The two cores are chemically unlike, and can carry opposite charges, which shifts each one's electrostatic potential. One dislocation takes the defect.", "method": "Plane-wave PAW DFT in our DFT code, at 0 K, with no vibrations or spin–orbit coupling. Every run has a cutoff of 330 eV (the middle of its fade, and below the program's default for many elements) and Gaussian smearing of 0.01 eV. r²SCAN relaxed the structures, at its own lattice. The values in HSE06 and a dielectric-dependent r²SCAN hybrid (10.3% exact exchange, which is 1/ε∞ in r²SCAN) are single points on those. Each supercell's energy follows our DFT code's search for lower electronic states, magnetic ones included. The reference is a perfect supercell of 576 atoms with the same length along the line. Forces are under 0.02 eV/Å, at the k-point (¼, ¼, ¼). Charged cells have Kumagai and Oba's correction, with r²SCAN's static permittivity (a mean of 12.7), and the two cells are aligned by the potential at the atoms farthest from the cores. A charge counts only where our own test finds its carriers bound to the defect, and not spread through the cell or along a core. A carrier that only a hybrid's own relaxation would trap is missed.", "search": "At the core the learned potential PET-MAD made 57 relaxations, from unlike sites and from random leaps. At each charge of the main search another learned potential relaxed 37 starts. DFT relaxed 33 structures: the lowest of those and some sites picked for their strain or bonding, and at other charges its own lowest and some with a bond opened. The perfect crystal was searched likewise, with 7 in DFT.", "known_errors": "This kind of calculation missed its small check against measurements. In Si, r²SCAN binds neutral O 44% and neutral B 90% more strongly than measured, and neutral Au 53% more weakly, though measurements average over sites. A weaker check of sites, mostly against images of nitride alloys, passed with 9 of 10: in eight cases in GaN, AlN and diamond (four from one experiment) r²SCAN puts the solute on the observed side of the core, as its size alone would, and in GaN it picks the dislocation that gathers more Al, but not the one that gathers more Mg. Binding energies in other hosts, and the charge levels, are unchecked. In 15 repeats, a cell with 1.8 times the atoms changed r²SCAN's binding by 0.025 eV (3%) on average, and by up to 0.08 eV (20%) for a charged dopant in GaAs. In 5, a longer line changed it by 0.016 eV (1%) on average. In 29 random cases, two searches from different seeds, one twice as wide and neither with exchanges of atoms, gave main values within 0.05 eV in 25. For a vacancy and an interstitial in SiC they differed by 0.6 and 0.7 eV (19 and 66%). In 6 cases the energy at some charge differed by over 0.1 eV, so the other charges and the levels are less sure. On 67 bindings in 14 semiconductors, r²SCAN in VASP differed by 0.024 eV (2%) on average, and at most by 0.18 eV (43%), for Cu in InP. That leaves out five in which VASP ended in another spin state, and those in which it gave no value. In 58 tests of r²SCAN, PBEsol and RPBE on small cells, these settings gave forces within 0.5% of those at 600 eV with the default cores.", "doubts": ["A charged defect's binding here includes the electrostatic potential of a charged line, which depends on the distance to the other core, and in a real crystal on its screening.", "Some of these results are doubtful; see the notes after them."], "charge": {"at_the_core": 2, "in_the_perfect_crystal": -2}, "binding_energy_eV": {"r²SCAN": 1.13, "HSE06": 1.64, "dielectric-dependent r²SCAN hybrid": 1.13}, "agreement": "All find attraction. They span 0.51 eV, or 39% of their mean size.", "by_charge": {"+2": {"r²SCAN at the core": "3 P at 2.27–2.29 Å, 0.0 μB", "r²SCAN in the perfect crystal": "leaves holes in a band"}, "+1": {"r²SCAN at the core": "3 P at 2.25–2.27 Å, 1.0 μB", "r²SCAN in the perfect crystal": "4 P at 2.32–2.33 Å, 3.0 μB", "binding_eV": {"r²SCAN": 2.1}}, "0": {"r²SCAN at the core": "4 P at 2.32–2.36 Å, 0.0 μB", "r²SCAN in the perfect crystal": "4 P at 2.31–2.34 Å, 2.0 μB", "binding_eV": {"r²SCAN": 1.51, "HSE06": 2.03}}, "−1": {"r²SCAN at the core": "4 P at 2.28–2.49 Å, 1.0 μB, and metastable, as freeing carriers to a band gains 0.25 eV", "r²SCAN in the perfect crystal": "4 P at 2.33 Å, 1.0 μB"}, "−2": {"r²SCAN at the core": "4 P at 2.26–2.37 Å, 0.0 μB, and metastable, as freeing carriers to a band gains 0.11 eV", "r²SCAN in the perfect crystal": "4 P at 2.31 Å, 0.0 μB"}}, "charge_levels": {"about": "Transitions between the charges that count, in eV above the perfect crystal's valence edge, so with no shallow, hydrogen-like ones. HSE06 has only the charges that r²SCAN makes stable in or near its gap, at the core or in the crystal. The core's are given only within the window in which the clean core stays neutral, as judged by the clean array's bands and by opening or forming a bond to trap two carriers, with like trials of one.", "r²SCAN": {"crystal's_gap": 1.03, "in_the_perfect_crystal": {"0/−1": 0.2, "−1/−2": 0.51}, "window": [0.53, 0.89], "at_the_core": {"+2/0": 0.75}, "binding_eV_with_the_Fermi_level_at_the_window's_ends": [1.6, 0.44]}, "HSE06": {"crystal's_gap": 1.36, "in_the_perfect_crystal": {"0/−1": 0.21, "−1/−2": 0.65}, "window": [0.81, 1.2], "at_the_core": {"+2/0": 1.09}, "binding_eV_with_the_Fermi_level_at_the_window's_ends": [1.82, 0.49]}}, "by_place": {"about": "r²SCAN's binding at each unlike place that it relaxed, with the charge 0 there and in the perfect crystal. It leaves out 1 where the defect didn't hold that charge or the other dislocation changed, which may be lower.", "columns": ["x from the core's middle (Å)", "y", "the clean site's volume (% over the crystal's)", "nearest atoms", "binding (eV)"], "rows": [[-2.1, 1.1, -2.5, "4 P at 2.32–2.36 Å, with 0 μB, for 2 in the crystal", 1.51], [-1.7, 1.1, -2.5, "4 P at 2.29–2.52 Å, with 0 μB, for 2 in the crystal", 1.34], [3.2, 1.0, 0.7, "4 P at 2.29–2.45 Å, with 0 μB, for 2 in the crystal", 1.28], [1.7, -3.0, -6.5, "3 P at 2.21–2.23 Å, with 0 μB, for 2 in the crystal", 1.26], [-0.6, 1.3, -2.5, "3 P at 2.22–2.27 Å, with 0 μB, for 2 in the crystal", 1.17], [1.3, 4.4, 8.2, "4 P at 2.32–2.51 Å, with 0 μB, for 2 in the crystal", 1.06], [-0.9, 1.0, -2.5, "4 P at 2.27–2.35 Å, with 0 μB, for 2 in the crystal", 0.98], [1.6, -2.6, -6.5, "4 P at 2.25–2.30 Å, with 0 μB, for 2 in the crystal", 0.94], [-1.6, -2.5, -4.9, "4 P at 2.24–2.36 Å, with 0 μB, for 2 in the crystal", 0.83], [-5.1, -2.3, -2.8, "4 P at 2.26–2.38 Å, with 0 μB, for 2 in the crystal", 0.61]]}, "structures_in_r²SCAN": {"about": "Of the main states. Atoms are given in Å from the guest, with z along the line, and at the core y normal to {111}. The crystal's nearest neighbours are 2.56 Å apart. A Löwdin charge depends on its basis, and suits only a comparison of the two places.", "clean_core": {"period_ang": 4.18, "in_8.35_ang_of_line": {"rings_of_3_4_5_or_7_atoms": {"5": 2, "7": 6}, "atoms_without_their_four_usual_neighbours": {"P bonded to 2 In and 1 P": 2, "P bonded to 3 In and 1 P": 2}}, "shortest_and_longest_bonds_ang": {"In–P": [2.49, 2.72], "P–P": [2.21, 2.21]}, "least_and_greatest_bond_angle_deg": [83, 136]}, "at_the_core": {"ang_from_the_core's_middle": 1.3, "side": "away from the extra half-plane (stretched)", "clean_site's_Voronoi_volume_percent_over_the_crystal's": -2.5, "clean_site's_neighbours": {"P": 4}, "electron's_potential_energy_at_the_clean_site_over_the_far_atoms'_eV": 0.03, "nearest_atoms": "3 P at 2.27–2.29 Å", "ang_off_its_site": 1.56, "host_atoms_that_moved_over_0.3_bonds": 2, "Lowdin_charge_e": 0.68, "moment_added_to_the_cell_muB": 0.0, "charge_correction_eV": 0.22, "atoms": ["Cu 0.00 0.00 0.00", "P -0.72 2.14 -0.23", "P 1.21 -1.21 -1.50", "P -0.22 -1.20 1.94", "In 1.68 3.12 -0.10", "P 0.10 -1.49 -3.37", "P 1.57 -1.55 3.19", "In 3.53 -0.18 -1.85", "P -3.80 -1.13 -0.48", "In -1.28 -3.55 1.36", "In -1.66 -0.12 3.74", "In -2.03 3.17 1.72", "In 1.94 -3.67 -1.14", "P 3.06 2.27 2.04", "In -2.04 3.12 -2.25", "In 3.65 -0.21 2.40", "P 3.08 2.34 -2.13"]}, "in_the_perfect_crystal": {"nearest_atoms": "4 P at 2.31 Å", "ang_off_its_site": 0.0, "host_atoms_that_moved_over_0.3_bonds": 0, "Lowdin_charge_e": 0.76, "moment_added_to_the_cell_muB": 0.0, "charge_correction_eV": 0.22, "atoms": ["Cu 0.00 0.00 0.00", "P -2.18 -0.77 0.00", "P 1.09 -0.77 -1.89", "P 0.00 2.31 0.00", "P 1.09 -0.77 1.89", "In -2.39 -3.29 0.00", "In -3.54 -0.03 -2.00", "In -3.54 -0.03 2.00", "In -1.15 3.35 2.00", "In -1.15 3.35 -2.00", "In 1.20 -3.29 -2.07", "In 1.20 -3.29 2.07", "In 2.31 3.35 0.00", "In 3.50 -0.03 2.07", "In 3.50 -0.03 -2.07", "In 0.05 -0.03 -4.08", "In 0.05 -0.03 4.08"]}}, "notes_on_the_results": {"doubts": ["Atoms over two bonds from the defect moved by up to 1.6 Å, so the core has shifted or been rebuilt, and the value holds for one defect in each 17 Å of line."]}, "run_times": ["r²SCAN relaxation of the host alone in the dipole's cell, with a search for lower electronic states, in our DFT code (576 atoms): 53 s on one H200.", "a search of a defect's sites and shapes, with the learned potential PET-MAD, 2 runs (576 atoms): 194 to 373 s each on 16 vCPUs (AMD EPYC).", "r²SCAN relaxation of the defect in the dipole's cell, with a search for lower electronic states, in our DFT code, 33 runs (576 atoms): 75 to 467 s each on one H100.", "relaxations with a learned potential, and not DFT, 10 runs (576 atoms): 4 to 12 s each on one shared H100.", "r²SCAN relaxation of the host after the guest has left, in the dipole's cell, with a search for lower electronic states, in our DFT code, 8 runs (576 atoms): 53 to 93 s each on one H100.", "HSE06 single point of the defect in the dipole's cell, with a search for lower electronic states, in our DFT code, 3 runs (576 atoms): 143 to 149 s each on one H100.", "HSE06 single point of the host alone in the dipole's cell, with a search for lower electronic states, in our DFT code (576 atoms): 116 s on one H100.", "r²SCAN relaxation of carriers that the clean core traps, in the dipole's cell, with a search for lower electronic states, in our DFT code (576 atoms): 379 s on one H200.", "HSE06 single point of carriers that the clean core traps, in the dipole's cell, with a search for lower electronic states, in our DFT code (576 atoms): 240 s on one H200.", "r²SCAN relaxation of carriers that the clean core traps, in the dipole's cell, with a search for lower electronic states, in our DFT code, 7 runs (576 atoms): 55 to 415 s each on one H100.", "HSE06 single point of carriers that the clean core traps, in the dipole's cell, with a search for lower electronic states, in our DFT code, 2 runs (576 atoms): 127 to 142 s each on one H100.", "dielectric-dependent r²SCAN hybrid single point of the defect in the dipole's cell, with a search for lower electronic states, in our DFT code (576 atoms): 178 s on one H100.", "dielectric-dependent r²SCAN hybrid single point of the host alone in the dipole's cell, with a search for lower electronic states, in our DFT code (576 atoms): 153 s on one H100.", "r²SCAN relaxation of the host alone in the perfect supercell, with a search for lower electronic states, in our DFT code (576 atoms): 46 s on one H100.", "r²SCAN relaxation of the defect in the perfect supercell, with a search for lower electronic states, in our DFT code, 7 runs (576 atoms): 73 to 548 s each on one H100.", "HSE06 single point of the defect in the perfect supercell, with a search for lower electronic states, in our DFT code, 4 runs (576 atoms): 151 to 304 s each on one H100.", "HSE06 single point of the host alone in the perfect supercell, with a search for lower electronic states, in our DFT code (576 atoms): 111 s on one H200.", "dielectric-dependent r²SCAN hybrid single point of the defect in the perfect supercell, with a search for lower electronic states, in our DFT code (576 atoms): 174 s on one H100.", "dielectric-dependent r²SCAN hybrid single point of the host alone in the perfect supercell, with a search for lower electronic states, in our DFT code (576 atoms): 148 s on one H200."]}